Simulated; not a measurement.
{"formula": "CaCuIn2", "space_group": "Cmcm", "property": "relaxed structure and formation energy", "method": {"name": "r²SCAN", "program": "dft", "known_error": "On alloys and other crystals with few anions or none in our tests, it missed measured formation enthalpies by 0.05 eV per atom and volumes by 1.5% on average."}, "notes": ["A learned potential took the relaxation's first steps, and DFT finished it. No distortion of lower symmetry was looked for, except any that an order of spins or orbitals brings, so the crystal may be unstable against one.", "The hull is built from a list of measured and predicted phases of these elements, in the same method. Most of those were relaxed by a learned potential and then loosely by DFT, which in a few left the potential's cell as it was.", "In our tests the cohesive energies of 22 transition metals missed by 0.4 eV per atom on average, and a compound carries its elements' errors in proportion.", "The states at the Fermi level are averaged over about 0.1 eV.", "The formation energy is relative to fcc Ca, fcc Cu and tetragonal In.", "Our list of phases has no other structure of this formula, so none was compared."], "values": {"formation_energy_eV_per_atom": -0.406, "energy_above_hull_meV_per_atom": 39, "cohesive_energy_eV_per_atom": 3.1, "band_gap_eV": 0.0, "states_at_fermi_level_per_eV_per_atom": 0.28, "unenhanced_sommerfeld_coefficient_mJ_per_K2_per_mol_of_atoms": 0.66, "density_g_per_cm3": 6.26, "volume_Å3_per_atom": 22.12, "magnetic_order": "none", "dimensions_of_bonding": 3, "is_polar": false, "nearest_neighbours_Å": {"Cu–In": 2.7, "Ca–Cu": 3.05}, "neighbours": {"Ca": "3 Cu (1 at 3.05 and 2 at 3.22 Å) and 10 In (4 at 3.26, 2 at 3.45 and 4 at 3.50 Å)", "Cu": "6 In (2 at 2.70 and 4 at 2.77 Å) and 3 Ca (1 at 3.05 and 2 at 3.22 Å)", "In": "3 Cu (1 at 2.70 and 2 at 2.77 Å), 4 In (1 at 2.95, 1 at 3.21 and 2 at 3.26 Å) and 5 Ca (2 at 3.26, 1 at 3.45 and 2 at 3.50 Å)"}, "shortest_distances_of_other_pairs_Å": {"Ca–Ca": 3.98}, "lowest_mixture_of_other_formulas": [{"formula": "CaIn2", "space_group": "P6_3/mmc", "share_of_atoms": 0.75, "formation_energy_eV_per_atom": -0.594, "structure_is_from": "the Materials Project"}, {"formula": "Cu", "share_of_atoms": 0.25}], "energy_above_that_mixture_meV_per_atom": 39}, "measured": ["Measured at an unlisted temperature: a = 4.442 Å, b = 10.680 Å and c = 7.449 Å (Kristallografiya 38, 271, 1993; COD 1528108). The relaxed volume is 0.1% larger. In the measured cell, the relaxed fractional coordinates put every atom within 0.05 Å of its measured place.", "Measured: volume 22.09 Å³/atom (diffraction)."], "structure": {"cell": {"a": 4.419, "b": 10.781, "c": 7.427}, "sites": [["Ca", "4c", 0, 0.0667, 0.25], ["Cu", "4c", 0, 0.7841, 0.25], ["In", "8f", 0, 0.3556, 0.0516]], "relaxed_in": "r²SCAN", "before_relaxation": {"source": "a measured one from the Crystallography Open Database", "space_group": "Cmcm", "cell": {"a": 4.442, "b": 10.68, "c": 7.449}, "sites": [["Ca", "4c", 0, 0.067, 0.25], ["Cu", "4c", 0, 0.788, 0.25], ["In", "8f", 0, 0.359, 0.05]]}}, "notes_on_the_results": {"notes": ["The relaxed crystal is itself among the listed phases, one from the Materials Project, and the Materials Project or the COD lists a sample in its space group.", "No moments survive from a start with parallel spins."]}, "run_times": {"relaxation_and_ground_state": ["r²SCAN single point, 4 runs (8 atoms): from 8 s (192 k-points, light settings) to 20 s (192 k-points, spin-polarised, light settings) on 4 vCPUs (AMD EPYC), summing to 54 s.", "r²SCAN relaxation (8 atoms, 240 k-points, 5 steps): 19 s on 16 vCPUs (AMD EPYC).", "r²SCAN single point with band energies (8 atoms, 240 k-points, bands at 244 k-points): 9 s on 16 vCPUs (AMD EPYC).", "Together these used 11 vCPU-minutes."]}}